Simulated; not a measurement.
{"property": "adsorption energy", "adsorbate": "Ta(NtBu)(NEt2)3", "adsorbate_name": "(tert-butylimido)tris(diethylamido)tantalum", "adsorbate_formula": "C16H39N4Ta", "surface": "bare NiSi(010), in the setting Pnma, whose b is the shortest axis", "series": ["Adsorption of compounds of Ta on bare NiSi(010), in the setting Pnma, whose b is the shortest axis, changing the ligands"], "definition": "The energy of the slab with one adsorbate, less those of the relaxed clean slab and the free adsorbate, so that a negative one means binding. It has no zero-point, thermal or spin–orbit term.", "method": "Plane-wave PAW DFT, with a dipole correction and Gaussian smearing of 0.2 eV, extrapolated to none. r²SCAN+rVV10 relaxed the slabs at a cutoff of 570 eV with a shifted 2×2 mesh. rev-vdW-DF2 and vdW-DF2 each relaxed the lowest structure and its references again, with no search of its own (so a looser form may be lower in it) and with the slab scaled to its own lattice, at 510 eV (570 for vdW-DF2). The free adsorbate is in a box, at Γ with 0.01 eV of smearing, relaxed from a conformer that the learned potential OrbMol chose. The DFT code's cutoffs are the middle of a smooth edge, and its single points have its search for lower electronic states. The slab's runs have no spin.", "slab": "The slab was cut from the bulk crystal, with 5 atomic layers. The lowest 2 are held at the bulk's places. Its pattern was then repeated in a wider cell. Its cell has 80 Ni and 80 Si, and one adsorbate on one side, which is 0.44 per nm².", "search": "The learned potential PET-MAD with D3 and another learned potential proposed poses from 240 starts and 48 further moves. DFT took a few steps in 10 trials, and went on to relax 4. The search was for the whole molecule, and didn't look for its reactions, whose products may lie much lower. Starts were put in contact, so a barrier may lie between the gas and a structure here.", "known_errors": "This sort of face wasn't checked against measurements. On others r²SCAN+rVV10 mostly bound small adsorbates too strongly, with mean errors of 23% for atoms, radicals and CO on bare metals, 31% for other molecules there and 41% on bare conducting compounds. Against the RPA on its own structures, on Cu, Ru, Mo and TiN, r²SCAN+rVV10 bound molecules more strongly by 0.42 eV on average (44%, in 38 cases), and atoms and radicals by 0.45 eV (12%, in 17). rev-vdW-DF2 did so by 21% and 13%. In 70 random cases, two searches that were at least as thorough as this one differed by over 0.05 eV in five (by up to 1.2 eV, or about 50%), and in a sixth only one of them found a minimum with the molecule whole. So a lower structure is missed in a few per cent or more. In 25 cases, 1.3 to 2 times the area moved the energy by 0.02 eV on average (1%), and 0.19 at most. On ten metallic faces two more held layers moved CO's and O's energies by 0.06 eV on average (2%), and by 0.13 at most.", "notes": ["This five-layer slab takes a (1×2) distortion of up to 0.5 Å, which is calculated and not a measured one, and an adsorbate can change it.", "The energies here count from a higher, metastable form.", "Relaxed again without the slab, the molecule ended 0.01 eV below its first form in r²SCAN+rVV10, and the energies count from that lower one, which needn't be the lower in the other functionals."], "doubts": ["Some of these results are doubtful; see the notes after them."], "adsorption_energy_eV": {"r²SCAN+rVV10": -2.27, "rev-vdW-DF2": -1.8, "vdW-DF2": -0.82}, "agreement": "The 3 functionals agree on the sign. They span 1.45 eV, or 64% of r²SCAN+rVV10's value.", "log10_of_the_desorption_rate_per_s": {"about": "Only an estimate, which takes the binding energy for the barrier. Its prefactor of 1e16 per second is assumed, and could be off by two or three powers of ten. Each 0.1 eV of error in the energy is about another, and r²SCAN+rVV10 mostly binds too strongly, so the true rate is probably higher, and may lie outside the range. A reaction may come first.", "150 °C": {"r²SCAN+rVV10": -11, "range_over_the_functionals": [-11, 6]}, "300 °C": {"r²SCAN+rVV10": -4, "range_over_the_functionals": [-4, 9]}}, "in_r²SCAN+rVV10": {"geometry": {"about": "A bond here is a distance within 0.4 Å of the sum of two covalent radii, or 0.3 Å with H.", "binding": "1 of its N is bonded to 1 Si of the surface; 1 of its N is bonded to 1 Ni of the surface.", "bonds_to_the_surface": {"adsorbate N (which had bonds to 2 C and 1 Ta) to surface Si": {"ang": [1.93], "bond_index_ICOBI": [0.64]}, "adsorbate N (which had bonds to 2 C and 1 Ta) to surface Ni": {"ang": [2.1], "bond_index_ICOBI": [0.27]}}, "height_of_its_lowest_N_over_the_outermost_Ni_and_Si_ang": 2.06, "its_most_changed_bonds_free_and_adsorbed_ang": {"Ta–N": [[2.007, 2.206], [1.998, 2.081], [1.994, 1.961], [1.777, 1.774]], "C–N": [[1.458, 1.5], [1.459, 1.499], [1.458, 1.495], [1.46, 1.483]], "C–C": [[1.519, 1.507], [1.525, 1.517], [1.525, 1.52], [1.526, 1.522]]}, "largest_move_in_the_slab_but_for_H_ang": {"Ni": 0.93}, "shortest_distance_to_its_periodic_images_ang": 6.82}, "parts_of_the_energy_eV": {"straining_the_slab": 0.93, "straining_the_adsorbate": 1.49, "joining_the_two_in_those_shapes": -4.69}, "rVV10's_term_within_the_whole_eV": -1.4, "bader_charges_e": {"net_on_the_adsorbate's_atoms": -0.14, "at_its_closest_bonds_before_and_after": {"surface Si": [0.27, 0.66], "adsorbate N (which had bonds to 2 C and 1 Ta)": [-1.25, -1.45], "surface Ni": [-0.53, -0.31]}}, "dipole_of_the_free_adsorbate_debye": 1.61, "work_function_clean_and_covered_eV": [4.8, 3.61], "d_band_centre_of_the_clean_site_from_the_fermi_level_eV": {"Ni": -1.97}, "other_relaxed_structures": [{"binding": "2 of its N are each bonded to 1 Si of the surface.", "closest_bonds": ["adsorbate N (which had bonds to 2 C and 1 Ta) to surface Si, 2.00 Å", "adsorbate N (which had bonds to 2 C and 1 Ta) to surface Si, 2.01 Å"], "energy_from_the_same_zero_eV": -2.08}, {"binding": "1 of its N is bonded to 1 Si of the surface; 1 of its N is bonded to 1 Ni of the surface; its Ta is bonded to 1 Ni of the surface.", "closest_bonds": ["adsorbate N (which had bonds to 2 C and 1 Ta) to surface Si, 1.93 Å", "adsorbate N (which had bonds to 2 C and 1 Ta) to surface Ni, 2.08 Å"], "energy_from_the_same_zero_eV": -2.07}, {"binding": "Its H is near enough to the surface's Ni for a long or partial bond.", "closest_bonds": ["adsorbate H (which had bonds to 1 C) to surface Ni, 1.92 Å"], "energy_from_the_same_zero_eV": -1.43}], "structure": {"about": "In Å, from the slab's nearest atom, with z along the outward normal.", "cell_ang": [[15.057, 0.0, 0.0], [-1.294, 15.001, 0.0], [0.0, 0.0, 31.0]], "adsorbate": ["Ta 1.08 0.55 2.79", "C -0.84 -0.02 6.28", "C 0.41 -0.69 5.68", "C 1.63 -0.38 6.56", "C 0.18 -2.20 5.64", "N 0.65 -0.15 4.36", "H -0.70 1.06 6.36", "H -1.04 -0.42 7.27", "H -1.71 -0.21 5.65", "H 1.45 -0.73 7.58", "H 1.82 0.69 6.59", "H 2.51 -0.88 6.18", "H 1.01 -2.71 5.15", "H -0.73 -2.44 5.10", "H 0.09 -2.59 6.65", "C 0.26 4.28 4.60", "C 1.16 3.05 4.64", "N 1.35 2.42 3.33", "C 1.82 3.34 2.29", "C 3.09 4.09 2.65", "H -0.71 4.06 4.16", "H 0.71 5.11 4.04", "H 0.09 4.63 5.62", "H 0.73 2.30 5.29", "H 2.13 3.32 5.06", "H 1.03 4.05 2.03", "H 1.99 2.75 1.38", "H 2.94 4.75 3.51", "H 3.39 4.72 1.81", "H 3.92 3.41 2.88", "C 4.39 -2.40 2.94", "C 3.02 -1.75 2.98", "N 2.90 -0.38 2.38", "C 4.09 0.45 2.67", "C 4.31 0.76 4.15", "H 4.28 -3.44 3.28", "H 5.11 -1.91 3.59", "H 4.81 -2.44 1.93", "H 2.70 -1.68 4.03", "H 2.29 -2.38 2.47", "H 4.98 -0.04 2.26", "H 3.99 1.38 2.10", "H 4.46 -0.14 4.74", "H 5.21 1.38 4.25", "H 3.47 1.31 4.57", "C -1.08 -2.20 2.37", "C -1.70 -0.82 2.26", "N -0.82 0.27 1.72", "C -1.56 1.56 1.85", "C -2.19 1.88 3.19", "H -1.78 -2.85 2.91", "H -0.14 -2.18 2.92", "H -0.88 -2.65 1.40", "H -1.99 -0.50 3.26", "H -2.61 -0.87 1.65", "H -0.86 2.36 1.58", "H -2.34 1.58 1.07", "H -2.52 2.92 3.15", "H -3.08 1.28 3.39", "H -1.49 1.77 4.02"], "nearest_atoms_of_the_slab": ["Si 0.00 0.00 0.00", "Ni -1.50 -3.55 -0.38", "Ni 2.32 -0.33 0.36", "Ni -3.96 2.13 -0.28", "Si -0.63 3.73 -0.44", "Ni 0.79 -2.26 -0.40", "Ni 5.42 -3.08 -0.46", "Ni 4.21 1.39 -0.48", "Si -4.06 -0.10 -0.37", "Si 3.24 3.42 -0.87", "Si 4.37 -0.95 -0.43", "Si 3.09 -3.32 -0.38", "Si -2.34 2.61 -1.76", "Si 2.04 1.30 -1.28", "Ni -2.18 0.33 -1.68", "Si 0.63 -4.57 -0.39", "Ni 5.36 3.91 -0.37", "Si 6.56 0.40 -0.38", "Si -1.09 -1.74 -1.65", "Ni -2.83 4.50 -0.41", "Ni -0.12 1.82 -1.63", "Ni -0.52 5.92 -0.31", "Si 2.85 7.40 -0.28", "Ni 1.24 4.09 -1.75", "Si -3.69 -3.87 -0.32", "Ni -3.40 -1.94 -1.64", "Ni 3.43 5.56 -1.69", "Ni 7.67 -1.66 -0.30"]}}, "as_the_other_functionals_relaxed_it": {"rev-vdW-DF2": {"lattice_longer_by_percent": 0.9, "bond_from_its_N_to_Si_ang": 1.95}, "vdW-DF2": {"lattice_longer_by_percent": 4.0, "binding": "1 of its N is bonded to 1 Si of the surface.", "bond_from_its_N_to_Si_ang": 2.13, "clean_slab's_largest_move_from_r²SCAN+rVV10's_scaled_one_ang": 0.5}}, "orbital_levels_from_the_vacuum_eV": {"about": "An empty level within 1.2 eV of the vacuum is left out.", "r²SCAN+rVV10": {"free_adsorbate": {"highest_filled": -4.67}}}, "notes_on_the_results": {"doubts": ["In vdW-DF2 the adsorbate moved the slab otherwise than in r²SCAN+rVV10, by up to 0.9 Å."]}, "runs_below": "They are those on the slab with its adsorbate, and any that ran out of memory. The references' had like inputs, and are left out with their warnings. The first steps were stopped after six on purpose, which the DFT code can call a failure.", "run_times": ["relaxations with a learned potential, and not DFT (220 atoms): 89 s on one shared H100.", "search for poses with the learned potential PET-MAD-S 1.6.0 and D3 (220 atoms): 2,844 s on 16 vCPUs (Intel Xeon).", "r²SCAN+rVV10 first steps from several poses in the DFT code, 3 runs (220 atoms): 1,773 to 4,044 s each on 16 vCPUs (AMD EPYC, Intel Xeon).", "r²SCAN+rVV10 relaxation, 4 runs (220 atoms): 749 to 1,836 s each on 16 vCPUs (AMD EPYC, Intel Xeon).", "run in the DFT code that needed more memory: 1,042 s on 16 vCPUs (Intel Xeon).", "r²SCAN+rVV10 single point (220 atoms): 551 s on 32 vCPUs (AMD EPYC).", "r²SCAN+rVV10 single point, 3 runs (220 atoms): 469 to 1,171 s each on 16 vCPUs (AMD EPYC, Intel Xeon).", "rev-vdW-DF2 relaxation (220 atoms): 670 s on 16 vCPUs (AMD EPYC).", "rev-vdW-DF2 single point (220 atoms): 375 s on 16 vCPUs (Intel Xeon).", "vdW-DF2 relaxation (220 atoms): 2,197 s on 16 vCPUs (AMD EPYC).", "vdW-DF2 single point (220 atoms): 367 s on 16 vCPUs (Intel Xeon).", "run in the DFT code that needed more memory: 41 s on 8 vCPUs (Intel Xeon)."]}